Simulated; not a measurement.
{"formula": "Ti2Pd2Cu2InAl", "space_group": "P-4m2", "property": "optical response and colour of a metal", "method": {"name": "r²SCAN", "program": "dft", "known_error": "In our tests on 21 metals, its reflectance near 633 nm missed the measured one by 4 percentage points in the median, but by 19 to 28 in copper, TiN and AuAl₂, and in an earlier test by 38 in VN."}, "notes": ["The spectrum is that of independent particles, without local fields or spin–orbit coupling. The free electrons' damping isn't calculated, but taken as 0.1 eV. The transitions between bands are smeared by 0.1 eV, and their lifetimes, which would smooth peaks and dips, are left out.", "A reflectance is a flat surface's at normal incidence, and the colour is that of its mirror reflection in daylight. They and ε are means over polarisations. The film is free-standing and has that mean ε, and the sunlight is AM1.5G. The sphere is far smaller than the wavelength, and a value for a range is a mean over photon energy. The dip is the lowest clear local minimum from 390 to 750 nm, and its place is only rough.", "r²SCAN puts the filled d bands of Cu too high, so any transitions from them begin too low, in a true metal by some tenths of an eV.", "The lowest plasmon is taken as the first energy at which ε₁ rises through zero with an ε₂ under 2, or under 5 if that zero is sharp. The strongest peak of energy loss can lie far higher. Over 8 eV ε₁ often grazes zero, so the plasmon can be many eV wide, and another zero could have counted. Its energy hasn't been tested against measurement."], "structure": {"cell": {"a": 4.351, "c": 6.323}, "sites": [["Ti", "1a", 0, 0, 0], ["Ti", "1c", 0.5, 0.5, 0.5], ["Pd", "2g", 0, 0.5, 0.2703], ["Cu", "2g", 0, 0.5, 0.7329], ["In", "1b", 0.5, 0.5, 0], ["Al", "1d", 0, 0, 0.5]], "relaxed_in": "r²SCAN", "starting_structure": "a calculated one from the Open Quantum Materials Database"}, "values": {"unscreened_plasma_energy_of_free_electrons_eV": 3.14, "least_unscreened_plasma_energy_over_polarisations_eV": 2.94, "polarisation_of_plasmon_and_onset": "none, as they are those of the mean ε", "lowest_plasmon_eV": 13.78, "interband_onset_eV": null, "reflectance_percent": {"450 nm": 41, "550 nm": 40, "633 nm": 45, "650 nm": 46}, "permittivity_at_633_nm": {"ε1": 2.7, "ε2": 14}, "dip_in_reflectance": {"wavelength_nm": 520, "reflectance_percent": 39}, "interband_ε2": {"0.5 eV": 20, "0.75 eV": 31, "1 eV": 44, "1.25 eV": 31, "1.5 eV": 21, "2 eV": 14, "3 eV": 14, "5 eV": 11}, "colour_CIELAB": {"L*": 70, "a*": 4, "b*": 1, "C*": 4}, "sunlight_absorbed_by_an_opaque_piece_percent": 49, "daylight_through_a_10_nm_film_percent": 34, "width_of_hyperbolic_range_eV": 0.0, "absorption_of_a_small_sphere_in_water_um2_per_um3": {"400 to 700 nm": 13, "700 to 1350 nm": 5.8}, "mean_interband_ε2_from_800_to_2500_nm": 32}, "ground_state": {"method": "r²SCAN", "program": "dft", "energy_above_hull_meV_per_atom": 2, "magnetic_order": "none"}, "notes_on_the_results": {"notes": ["The free electrons' plasma energy is 3.14 eV (3.2 across c and 2.9 along c). The mean ε₁ first rises through zero at 0.46 eV, but with an ε₂ of 26 that is too damped to count as a plasmon. The lowest zero that is sharp, or has little loss, is the plasmon at 13.78 eV.", "Up to 8 eV, the mean ε₂ of the transitions between bands has local peaks of 44 at 1.0 eV and 18 at 4.2 eV. It is already over 1 at 0.3 eV, the lowest energy that is looked at, so no onset is given. A clear window, in which it stays under 1 just above the plasmon, is looked for only where the plasmon lies under 5 eV.", "At 633 nm, depending on the polarisation, it reflects 46% across c and 44% along c, a contrast of 3 points by the unrounded values.", "The absorption of a small sphere of it in water has no strong, clear peak between 0.5 and 5 eV, but rises to 48 μm² per μm³ by 5 eV. The sphere's plasmon needs ε₁ near −3.5 and a small ε₂.", "From 1.58 eV to 1.72 eV, ε₁ is negative for one polarisation and positive for another, and that is the widest of several such stretches. But to count as hyperbolic it has to be larger in size than ε₂ in both, and no such range is 0.05 eV wide. Within that stretch it comes nearest at 1.68 eV, where ε is 0.59 + 18i across c and −0.58 + 17i along c."]}, "run_times": {"this_property": ["r²SCAN single point with independent-particle optics (8 atoms, 490 k-points, 245-point k-mesh for the optics, 116 bands, k·p interpolation between the k-points): 71 s on 4 vCPUs (AMD EPYC)."]}}